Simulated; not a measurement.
{"formula": "GdAg3Br6", "space_group": "C2", "property": "electric field gradients and quadrupole couplings", "method": {"name": "r²SCAN+rVV10", "program": "dft", "known_error": "In our tests on 74 crystals, none a known magnet or with a U, 83 quadrupole couplings lay typically 10% from the measured ones, but small ones can be far off, and in four salts with nearly degenerate d orbitals Fe's Mössbauer splittings were mostly 1.6 to 3 times too large."}, "notes": ["The gradients are for atoms at rest. Vzz is the tensor's principal value of largest size. A coupling is the size of eQVzz/h, for the isotope's tabulated quadrupole moment Q (Stone, IAEA, INDC(NDS)-0833, 2021). A site's number counts its element's sites in the structure's order.", "Spin–orbit coupling is left out, which can move the gradients at and beside Gd. In our tests it moved some heavy elements' by next to nothing, and Bi's in Bi₂Se₃ by over half.", "The gradient at Gd is less sure than the known error says: in our tests on three metals, Gd's was 0.4 to 1.6 times the measured one.", "The gradients are those of the magnetic state, whose order, uneven filling of the orbitals or slight distortion can give a site a gradient or an asymmetry that the structure's symmetry forbids. Where it makes a site's atoms differ, the largest is given. An NQR line leaves out the hyperfine field of that order, which would split it.", "The remaining notes are on the crystal's structure and ground state.", "The gap of a halide in r²SCAN+rVV10 is typically 25 to 35% too narrow, by our tests.", "r²SCAN+rVV10 can choose the wrong magnetic order, or give one to a crystal that really has none."], "caution": "The crystal's structure or ground state is in some doubt; see the notes after the results.", "values": {"sites": {"Ag1": {"Vzz_1e21_V_per_m2": -0.162, "asymmetry": 0.23}, "Ag2": {"Vzz_1e21_V_per_m2": 2.61, "asymmetry": 0.15}, "Ag3": {"Vzz_1e21_V_per_m2": -1.84, "asymmetry": 0.03}, "Gd": {"Vzz_1e21_V_per_m2": 1.7, "asymmetry": 0.36, "isotope": "155Gd", "quadrupole_coupling_size_MHz": 52.2, "highest_NQR_line_MHz": 26.7}, "Br1": {"Vzz_1e21_V_per_m2": 7.85, "asymmetry": 0.21, "Vzz_axis": "towards a neighbouring Ag", "isotope": "79Br", "quadrupole_coupling_size_MHz": 58.6, "highest_NQR_line_MHz": 29.5}, "Br2": {"Vzz_1e21_V_per_m2": 7.73, "asymmetry": 0.09, "Vzz_axis": "towards a neighbouring Ag", "isotope": "79Br", "quadrupole_coupling_size_MHz": 57.7, "highest_NQR_line_MHz": 28.9}, "Br3": {"Vzz_1e21_V_per_m2": 7.13, "asymmetry": 0.21, "Vzz_axis": "along its bonds to Ag and Gd", "isotope": "79Br", "quadrupole_coupling_size_MHz": 53.2, "highest_NQR_line_MHz": 26.8}}}, "structure": {"cell": {"a": 7.015, "b": 12.089, "c": 6.99, "beta": 109.52}, "sites": [["Ag", "2a", 0, 0, 0], ["Ag", "2a", 0, 0.3425, 0], ["Ag", "2b", 0, 0.834, 0.5], ["Gd", "2a", 0, 0.6718, 0], ["Br", "4c", 0.248, 0.8361, 0.2562], ["Br", "4c", 0.248, 0.172, 0.2442], ["Br", "4c", 0.2482, 0.5079, 0.2527]], "relaxed_in": "r²SCAN+rVV10", "starting_structure": "a calculated one, made by putting other elements into a structure from the Materials Project or the Crystallography Open Database and relaxing it with the learned potential PET-OMat"}, "ground_state": {"method": "r²SCAN+rVV10", "program": "dft", "energy_above_hull_meV_per_atom": 24, "magnetic_order": "ferromagnetic", "kind_of_order_is_decided_in_this_method": false}, "notes_on_the_results": {"notes": ["By Löwdin's projections, Br1's p orbital along the axis of Vzz holds 1.80 electrons, and the two across it 1.83 each on average; Br2's p orbital along the axis of Vzz holds 1.81 electrons, and the two across it 1.83 each on average; Br3's p orbital along the axis of Vzz holds 1.77 electrons, and the two across it 1.85 each on average. These counts move charge from anions to cations, so they compare only between sites with like neighbours, and to about 0.03 electron. In our tests an imbalance of under 0.2 electron followed the gradient poorly.", "The remaining notes are on the crystal's structure and ground state.", "The magnetic order is undecided, since the lowest states are too close to rank with confidence."]}, "run_times": {"this_property": ["r²SCAN+rVV10 single point with electric field gradients (10 atoms, 160 k-points, spin-polarised): 82 s on 16 vCPUs (Intel Xeon).", "r²SCAN+rVV10 single point (10 atoms, 160 k-points, spin-polarised): 31 s on 16 vCPUs (AMD EPYC).", "Together these used 30 vCPU-minutes."]}}